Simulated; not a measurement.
{"formula": "YMgInS4", "space_group": "Imma", "property": "point defect", "of": {"defect": "Al on Mg's site"}, "method": {"name": "HSE06 supercell at one k-point, with the atoms held where r²SCAN left them after a search in PBEsol, and corrected for its size", "program": "VASP 6.6.1, with our DFT code for the band gap and the permittivities, and pydefect 0.10.1 for the correction"}, "notes": ["Charges from +1 to −1 were calculated, in a supercell of 56 atoms whose images lie 11.0 Å apart. There, at one mean-value k-point, away from Γ, VASP relaxed ten defect structures with PBEsol, and then, with r²SCAN, the best at each charge that the defect held. A relaxation stops, often at its first step in the second functional, once it is predicted to gain under 4 meV more in the first or 8 meV in the second, and that gain is counted. One that runs out of steps may have up to 50 meV left. The size correction (after Kumagai and Oba) uses a static permittivity of 12.4 to 12.7 by axis.", "Only the nearest neighbours are listed, so longer bonds may be left out.", "A shallow level's depth isn't the hybrid's own, since the model takes its mass and permittivity from the study in r²SCAN.", "The remaining notes are on the crystal's structure and ground state.", "The gap in r²SCAN is typically 20 to 30% too narrow, by our tests."], "caution": "Some of these results are doubtful; see the notes after them.", "structure": {"cell": {"a": 7.718, "b": 7.772, "c": 10.917}, "sites": [["Y", "4a", 0, 0, 0], ["Mg", "4c", 0.25, 0.25, 0.25], ["In", "4e", 0, 0.25, 0.6317], ["S", "8h", 0, 0.0213, 0.2485], ["S", "8i", 0.2446, 0.25, 0.0089]], "relaxed_in": "r²SCAN", "starting_structure": "a calculated one from the Alexandria database"}, "values": {"host_band_gap_eV": 1.72, "stable_charges": [1, 0], "further_charges_may_be_stable": true, "transition_levels": [{"charges": "+1/0", "above_valence_band_eV": 1.7, "below_conduction_band_eV": 0.02, "kind": "shallow donor"}]}, "ground_state": {"method": "r²SCAN", "program": "our DFT code", "energy_above_hull_meV_per_atom": 28, "magnetic_order": "none"}, "notes_on_the_results": {"notes": ["VASP then ran HSE06 on two of the defect's structures and on the perfect cell, with the atoms held. Those are the states that were stable in r²SCAN or might become so, and the hybrid hasn't tested any other charge. The valence-band top is the perfect cell's highest level, moved by r²SCAN's step from its k-point to the true top, and the gap of 1.7 eV is HSE06's by our DFT code.", "As the Fermi level rises through the gap, the defect's charge goes from +1 to 0. (+1/0) is shallow: no deeper state of its electron was found, and a hydrogen-like model with a calculated band mass of 0.23 free-electron masses binds it by roughly 0.02 eV. No negative state was found to be stable in the gap.", "Counting from the valence-band top, the study from r²SCAN's energies, in the same gap, has (+1/0) shallow, about 0.02 eV from the conduction-band bottom by a hydrogen-like model.", "At a charge of +1, it has 6 S at 2.48 Å, where Mg had 6 S at 2.63 Å.", "In HSE06 some of the charge is in a band at a charge of 0, so that state is left out.", "At a charge of −1 the extra electrons spread widely from each of the search's usual starting structures that settled in PBEsol, whose conduction band lies too low. So four distorted starting structures were relaxed again at a k-point where that band lies 0.73 eV higher. None gave a settled structure with those electrons localised in the gap. A DX centre isn't ruled out.", "These further numbers aren't settled. A state at a charge of 0 isn't counted, since some of the charge is in a band. If it is counted, then by HSE06's own states, at +1 and 0, (+1/0) lies 0.40 eV inside the conduction band. The energy of so spread an electron depends on the cell. At its one k-point, the perfect crystal's lowest empty level lies 0.68 eV above the conduction-band bottom, and the electron gains up to 0.10 eV by exchange with itself."], "on_the_method": {"known_error": "Twenty donors' levels were 0.13 eV from measured ones on average, but the eight deeper than 0.1 eV were 0.3 off and the worst 1.2."}}, "run_times": {"this_property": ["Our DFT code, r²SCAN single point (14 atoms, 3×3×3 k-mesh): 11 s on 4 vCPUs (Intel Xeon).", "Our DFT code, HSE06 single point (14 atoms, 48 k-points): 53 s on 16 vCPUs (Intel Xeon).", "Our DFT code, r²SCAN single point with band energies (14 atoms, 4×4×4 k-mesh, bands at 4 k-points): 18 s on 4 vCPUs (Intel Xeon).", "Our DFT code, r²SCAN DFPT Γ-point phonons, permittivity and Born charges with their ground state (14 atoms, 4×4×4 k-mesh, 5×5×5 k-mesh for the density and further k-points of its own for the field's response): 68 s on 16 vCPUs (AMD EPYC).", "pydefect, finite-size charge corrections, 10 runs: 2 to 4 s each on 4 vCPUs, summing to 22 s.", "Its runs, timed or not, include those on the perfect crystal, and the semilocal search for the defect's structures."]}}